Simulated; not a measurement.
{"series": "Responses to fields and strains: ZrO2 with 2n Al on cation sites and n anion vacancies, in a cell of 32 formula units, as a (001) film at 0% strain", "what_changes": "the number n", "about": "These values are gathered from the members' own records, and the series may have further members that aren't given here. A pair of members is compared in the methods that have both. The methods disagree on it if two put it in opposite orders, each by more than any stated margin, and it's otherwise too close to tell if one is within that margin. Signs are counted likewise. A percentage is null where the mean size is within the margin. Agreement between methods doesn't show that they're right.", "quantities": [{"quantity": "the polar phase's static permittivity normal to the film", "methods_and_checks": ["DFT, for one domain at 0 K, from structures that the learned potential PET-MAD proposed. Each functional has its own relaxations. Against measurements, the static permittivity of stress-free cells in r²SCAN+rVV10 had errors of −31 to +145% (8 values) in HfO2 and its alloys and −11 to +27% (6 values) in ZrO2 and its alloys."], "agreement": {"margin": 0.4, "all methods": {"on_each_pair's_order": {"agree": 1, "disagree": 0}}, "r²SCAN against r²SCAN+rVV10": {"on_each_pair's_order": {"agree": 1, "disagree": 0}, "mean_difference": 0.2, "mean_absolute_difference_as_percent_of_the_mean_size": 2.2}, "PBEsol against r²SCAN+rVV10": {"on_each_pair's_order": {"agree": 1, "disagree": 0}, "mean_difference": 1.6, "mean_absolute_difference_as_percent_of_the_mean_size": 4.9}, "LDA against r²SCAN+rVV10": {"on_each_pair's_order": {"agree": 1, "disagree": 0}, "mean_difference": -1.7, "mean_absolute_difference_as_percent_of_the_mean_size": 5.2}}}, {"quantity": "the polar phase's e33, in C/m²", "methods_and_checks": ["DFT, for one domain at 0 K, from structures that the learned potential PET-MAD proposed. Each functional has its own relaxations. Signs are for an axis along the polarisation, as counted from the fluorite structure. This quantity wasn't checked against measurements in HfO2 or ZrO2."], "agreement": {"margin": 0.015, "all methods": {"on_each_pair's_order": {"agree": 1, "disagree": 0}}, "r²SCAN against r²SCAN+rVV10": {"on_each_pair's_order": {"agree": 1, "disagree": 0}, "mean_difference": 0.25, "mean_absolute_difference_as_percent_of_the_mean_size": 16.7}, "PBEsol against r²SCAN+rVV10": {"on_each_pair's_order": {"agree": 1, "disagree": 0}, "mean_difference": 0.015, "mean_absolute_difference_as_percent_of_the_mean_size": 5.0}, "LDA against r²SCAN+rVV10": {"on_each_pair's_order": {"agree": 1, "disagree": 0}, "mean_difference": -0.14, "mean_absolute_difference_as_percent_of_the_mean_size": 9.3}}}, {"quantity": "the polar phase's d33 with its plane clamped, in pm/V", "methods_and_checks": ["DFT, for one domain at 0 K, from structures that the learned potential PET-MAD proposed. Each functional has its own relaxations. Signs are for an axis along the polarisation, as counted from the fluorite structure. This quantity wasn't checked against measurements in HfO2 or ZrO2."], "agreement": {"margin": 0.05, "all methods": {"on_each_pair's_order": {"agree": 0, "disagree": 1}}, "r²SCAN against r²SCAN+rVV10": {"on_each_pair's_order": {"agree": 1, "disagree": 0}, "mean_difference": 0.795, "mean_absolute_difference_as_percent_of_the_mean_size": 19.4}, "PBEsol against r²SCAN+rVV10": {"on_each_pair's_order": {"agree": 0, "disagree": 1}, "mean_difference": -0.325, "mean_absolute_difference_as_percent_of_the_mean_size": 10.8}, "LDA against r²SCAN+rVV10": {"on_each_pair's_order": {"agree": 1, "disagree": 0}, "mean_difference": -0.355, "mean_absolute_difference_as_percent_of_the_mean_size": 8.6}}}, {"quantity": "the tetragonal phase's static permittivity normal to the film, with its fourfold axis in the film's plane", "methods_and_checks": ["DFT, for one domain at 0 K, from structures that the learned potential PET-MAD proposed. Each functional has its own relaxations. Against measurements, the static permittivity of stress-free cells in r²SCAN+rVV10 had errors of −31 to +145% (8 values) in HfO2 and its alloys and −11 to +27% (6 values) in ZrO2 and its alloys."]}, {"quantity": "the monoclinic phase's static permittivity normal to the film, with its long axis (when stress-free) along the film's normal and its twofold axis in the film's plane", "methods_and_checks": ["DFT, for one domain at 0 K, from structures that the learned potential PET-MAD proposed. Each functional has its own relaxations. Against measurements, the static permittivity of stress-free cells in r²SCAN+rVV10 had errors of −31 to +145% (8 values) in HfO2 and its alloys and −11 to +27% (6 values) in ZrO2 and its alloys."]}]}